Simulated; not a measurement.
{"formula": "Pd9Te4", "space_group": "P2_1/c", "property": "orbital make-up of the electronic states", "method": {"name": "r²SCAN, with Löwdin's projections of the states", "program": "our DFT code", "known_error": "In our tests on 61 crystals, our DFT code and VASP agreed within 0.05 eV on a centre and 1 point on a share nine times in ten, but another choice of orbitals often changes a share by 10 to 60% of itself, and typically moves a centre by 0.1 eV, or by 0.3 for an early metal's d and 0.7 for a metal's p."}, "notes": ["Our DFT code projects the states on free atoms' orbitals, made orthogonal by Löwdin's method, and our own script averages over energy, so counts and shares are approximate.", "A shell's centre is the mean energy of the middle 80% of its filled states, over all its element's atoms, and its marks are the means around their 10% and 90% points. Its count includes its share of the bonds, so a formally empty shell has one too.", "Energies are from the Fermi level, and states are counted down to −12 eV, or −17 for Te 5s and Te 5p. A shell may have gaps between its marks, so its centre is a mean and needn't be a level. Weight in a distant band can pull a mark far out, and the centre too.", "Densities of states are of both spins, and are converged to about 5%, except beside narrow peaks and in dips. Those at the Fermi level are averaged over about 0.1 eV, so beside a steep edge they take in its tail.", "The rest of the states lies in shells that aren't named, such as most elements' outer s, or in no orbital, as between the atoms. Most metals' empty p shells aren't projected on, so their neighbours' counts and shares take in part of that weight.", "These states are calculated without spin–orbit coupling, which would split Te 5p."], "values": {"filled_shells": {"Pd 4d": {"electrons_per_atom": 9.3, "centre_eV": -2.92, "lower_mark_eV": -5.1, "upper_mark_eV": -1.3}, "Te 5s": {"electrons_per_atom": 1.7, "centre_eV": -12.49, "lower_mark_eV": -13.4, "upper_mark_eV": -5.1}, "Te 5p": {"electrons_per_atom": 4.0, "centre_eV": -4.81, "lower_mark_eV": -6.7, "upper_mark_eV": -0.9}}, "states_at_the_fermi_level_per_eV_per_atom": 0.36, "mean_states_per_eV_per_atom_in_ranges_from_the_fermi_level": {"−1.5 to 0 eV": 0.78, "−0.3 to 0 eV": 0.38, "0 to 0.3 eV": 0.39, "0 to 1.5 eV": 0.41}, "shares_at_the_fermi_level_percent": {"Pd 4d": 50, "Te 5p": 34, "Te 5s": 5, "the rest": 11}, "states_at_the_fermi_level_per_eV_per_atom_of_its_element": {"Pd 4d": 0.26, "Te 5s": 0.059, "Te 5p": 0.4}}, "structure": {"cell": {"a": 7.517, "b": 14.083, "c": 8.956, "beta": 91.58}, "sites": [["Pd", "4e", -0.0042, 0.1325, 0.1923], ["Pd", "4e", 0.0854, 0.5639, 0.6064], ["Pd", "4e", 0.1524, 0.1708, 0.7015], ["Pd", "4e", 0.2269, 0.6929, 0.8241], ["Pd", "4e", 0.2897, 0.1778, 0.3948], ["Pd", "4e", 0.3348, 0.642, 0.1386], ["Pd", "4e", 0.3916, 0.0474, 0.1427], ["Pd", "4e", 0.4567, 0.0619, 0.6118], ["Pd", "4e", 0.4916, 0.6507, 0.6093], ["Te", "4e", 0.0417, 0.7487, 0.067], ["Te", "4e", 0.2062, 0.5053, 0.8882], ["Te", "4e", 0.253, 0.0041, 0.8537], ["Te", "4e", 0.4498, 0.2376, 0.142]], "relaxed_in": "r²SCAN", "starting_structure": "a measured one from the Crystallography Open Database"}, "ground_state": {"method": "r²SCAN", "program": "our DFT code", "energy_above_hull_meV_per_atom": 7, "magnetic_order": "none"}, "notes_on_the_results": {"notes": ["Within 1.5 eV of the Fermi level the density of states, per eV and atom and averaged over about 0.1 eV, is highest (1.51) at −1.45 eV. Within 1.5 eV of the Fermi level it is lowest (0.040) at the upper end of that range."]}, "run_times": {"this_property": ["Our DFT code, r²SCAN single point with density of states (52 atoms, 60 k-points, 360-point k-mesh for the density of states): 15 min on 16 vCPUs (AMD EPYC)."]}}